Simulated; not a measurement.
{"formula": "K2S", "space_group": "Fm-3m", "property": "an insulator's gap by self-consistent GW, with excitons in the screening", "method": {"name": "QSGW with the vertex, starting from the crystal as relaxed in r²SCAN+rVV10", "program": "VASP 6.6.1; our DFT code", "as_run": ["QSGW with the vertex, by VASP on top of our DFT code's G₀W₀, on the structure that r²SCAN+rVV10 relaxed in our DFT code, without spin–orbit coupling or phonons. Starting from HSE06, the levels and orbitals are iterated in both G and the screening, first plainly and then with the attraction between electrons and holes in the screening."], "by_quantity": ["band gap, least direct gap: QSGW with the vertex"], "in_general": "Quasiparticle self-consistent GW, with a vertex that adds the attraction between electrons and holes to its screening, and so removes most of plain QSGW's excess. A like method missed measured gaps by 0.3 eV on average over 101 crystals (Großmann and colleagues, 2025). Spin–orbit coupling and phonons, which both narrow gaps, are left out. Our DFT code calculates the first step and VASP the further cycles. Our own scripts extrapolate the first step in plane waves and k-points, add the cycles' change, corrected for their coarse mesh, and interpolate onto denser bands.", "caveats": ["The vertex's step is from 16 k-points, with 10 filled bands and 62 empty ones. The numerical error is about ±0.24 eV, its largest part from the vertex's bands and cycles."]}, "notes": ["QSGW with the vertex, by VASP on top of our DFT code's G₀W₀, on the structure that r²SCAN+rVV10 relaxed in our DFT code, without spin–orbit coupling or phonons. Starting from HSE06, the levels and orbitals are iterated in both G and the screening, first plainly and then with the attraction between electrons and holes in the screening.", "The attraction between electrons and holes makes the electrons screen more strongly, and that is what narrows the gap."], "structure": {"cell": {"a": 7.358}, "sites": [["K", "8c", 0.25, 0.25, 0.25], ["S", "4a", 0, 0, 0]], "relaxed_in": "r²SCAN+rVV10", "starting_structure": "a measured one from the Crystallography Open Database"}, "values": {"band_gap_by_QSGW_with_the_vertex_in_eV": 4.64, "least_direct_gap_by_QSGW_with_the_vertex_in_eV": 4.81}, "notes_on_the_results": {"notes": ["Band gap by QSGW with the vertex: 4.64 eV, indirect, from X to Γ. The least direct gap is 4.81 eV, at Γ.", "Between the two edge states HSE06 gives a gap of 3.36 eV, one step of GW from it gives 4.64, QSGW gives 5.43 and QSGW with the vertex gives 4.64."], "on_the_method": {"uncertainty_of_the_calculation": {"band gap": "0.24 eV"}}}, "run_times": {"this_calculation": ["Our DFT code, G₀W₀@HSE06 quasiparticle energies with their ground state, 2 runs (3 atoms, 238 bands, 100 eV screening cutoff): 27 s (3×3×3 k-mesh) and 47 s (4×4×4 k-mesh) on 4 vCPUs (AMD EPYC).", "Our DFT code, G₀W₀@r²SCAN quasiparticle energies with their ground state, 4 runs (3 atoms, 2×2×2 k-mesh): from 3 s (238 bands, 100 eV screening cutoff) to 4.0 min (1,821 bands, 400 eV screening cutoff) on 4 vCPUs (AMD EPYC), summing to 5.0 min.", "Our DFT code, r²SCAN+rVV10 single point with band energies (3 atoms, 5×5×5 k-mesh, bands at 3 k-points): 2 s on 4 vCPUs (AMD EPYC)."]}}